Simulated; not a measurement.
{"formula": "CaAu2Ga", "space_group": "Pnma", "property": "Bader charges", "method": {"name": "r²SCAN, with Bader's analysis of the density", "program": "our DFT code", "known_error": "In our tests on over 100 crystals, our DFT code's and VASP's mean charges of an element differed by 0.01 e in the median, and by about 0.3 e at most, in perchlorates, where our DFT code's match a calculation with all the electrons."}, "notes": ["A Bader charge is not an oxidation state: in a salt it's usually smaller, and in an alloy it also counts how the atoms share the space.", "Our own script averages the atoms' charges, and gives any maximum of the density on a bond between two like atoms of a non-metal or metalloid to those atoms.", "Electrons between the atoms, as in an electride, count as an atom's unless the density has a maximum there.", "The values leave out spin–orbit coupling."], "values": {"mean_charges_e": {"Ca": 1.44, "Au": -0.91, "Ga": 0.37}, "mean_basin_volumes_Å3": {"Ca": 13.7, "Au": 26.1, "Ga": 15.5}}, "structure": {"cell": {"a": 7.623, "b": 7.207, "c": 5.919}, "sites": [["Ca", "4c", 0.0245, 0.25, 0.1485], ["Au", "8d", 0.186, 0.0525, 0.5795], ["Ga", "4c", 0.3745, 0.25, 0.8586]], "relaxed_in": "r²SCAN", "starting_structure": "a calculated one from the Open Quantum Materials Database"}, "ground_state": {"method": "r²SCAN", "program": "our DFT code", "energy_above_hull_meV_per_atom": 0, "magnetic_order": "none"}, "run_times": {"this_property": ["Our DFT code, r²SCAN single point with Bader charges (16 atoms, 300 k-points): 27 s on 16 vCPUs (AMD EPYC)."]}}